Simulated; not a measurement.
{"material": "amorphous Ni₆₉La₂₅P₆", "nominal_atomic_percent": {"La": 25.0, "Ni": 69.0, "P": 6.0}, "how_its_cells_were_made": "The learned potential PET-MAD-S 1.6 cooled 6 melts of about 100 atoms (starting temperature 1600 to 2000 K) at 17 to 23 K/ps, with its pressure corrected to DFT's, to 45% of their starting temperature, and then to 300 K in a few ps. VASP, in r²SCAN at one k-point, without spin, then relaxed each glass's atoms and volume at 0 K. So fast a quench leaves more disorder than a real glass has, and the composition may really crystallise or unmix.", "cell": "Number 6 of 6. One cell's values scatter about the glass's.", "atoms_in_the_cell": {"La": 26, "Ni": 71, "P": 6}, "structure": {"method": "A learned potential's quench, relaxed in r²SCAN by VASP.", "cubic_cell_side_angstrom": 11.958, "positions_angstrom": {"La": [[0.07, 1.82, 7.26], [5.06, 8.28, 11.5], [9.06, 6.33, 6.19], [10.13, 10.87, 9.1], [7.51, 1.51, 11.46], [9.98, 7.14, 1.36], [2.07, 11.52, 2.94], [3.2, 0.43, 8.58], [0.6, 9.3, 11.8], [11.18, 2.14, 0.95], [8.49, 6.21, 10.13], [2.07, 4.71, 4.61], [2.59, 8.3, 4.31], [2.67, 4.79, 0.93], [3.75, 1.07, 0.22], [7.23, 8.99, 8.01], [11.36, 9.33, 6.05], [2.34, 6.8, 9.66], [5.56, 3.95, 4.59], [10.45, 0.42, 4.37], [4.57, 4.27, 7.85], [8.7, 4.38, 2.97], [5.72, 9.78, 2.82], [6.1, 0.96, 6.31], [9.07, 10.72, 0.97], [11.81, 4.29, 9.79]], "Ni": [[4.95, 8.65, 5.77], [3.59, 1.41, 4.22], [6.97, 7.77, 4.78], [6.58, 2.71, 2.12], [7.52, 8.25, 0.56], [0.28, 8.92, 2.73], [4.99, 6.6, 4.31], [0.9, 11.43, 9.69], [8.82, 9.23, 5.1], [5.33, 4.94, 2.24], [11.64, 11.11, 1.85], [3.49, 3.38, 10.3], [3.58, 6.64, 6.35], [1.03, 10.73, 7.42], [5.35, 3.52, 0.22], [1.77, 8.01, 7.27], [8.03, 11.22, 3.86], [5.51, 1.9, 9.79], [9.18, 8.75, 10.8], [10.2, 9.87, 3.27], [0.21, 8.96, 8.93], [9.93, 8.13, 8.56], [11.87, 4.46, 2.1], [2.16, 3.34, 8.19], [5.92, 6.7, 6.74], [1.99, 7.52, 1.42], [9.02, 1.59, 6.8], [4.26, 8.23, 8.09], [8.69, 11.23, 6.34], [2.28, 0.03, 5.82], [7.9, 0.28, 8.53], [3.06, 9.89, 6.61], [10.5, 7.58, 4.07], [1.82, 2.63, 2.56], [1.66, 5.55, 7.29], [9.55, 3.8, 7.85], [11.43, 4.79, 6.73], [6.61, 6.94, 2.44], [10.25, 4.64, 0.24], [7.46, 2.78, 8.52], [11.21, 7.25, 10.38], [9.11, 3.46, 10.44], [5.58, 6.47, 9.15], [6.33, 5.93, 0.28], [1.53, 1.9, 10.21], [0.69, 0.22, 11.88], [5.17, 10.54, 7.44], [6.54, 4.19, 10.19], [4.21, 2.66, 2.31], [7.21, 5.08, 7.92], [11.11, 5.18, 4.34], [0.35, 6.79, 5.59], [4.21, 7.2, 2.13], [7.69, 3.54, 6.22], [4.63, 10.09, 9.78], [6.68, 10.2, 5.51], [3.29, 9.48, 1.34], [0.48, 6.6, 2.98], [5.77, 0.78, 3.45], [8.29, 8.5, 2.95], [11.72, 6.78, 7.99], [9.93, 3.34, 5.41], [7.88, 4.14, 0.44], [4.41, 11.1, 5.03], [11.17, 1.23, 10.19], [2.47, 9.61, 9.06], [2.77, 10.69, 11.3], [1.19, 1.87, 4.71], [0.27, 6.15, 0.39], [7.25, 10.27, 10.67], [7.99, 1.93, 4.46]], "P": [[9.47, 1.88, 8.98], [2.96, 2.25, 6.18], [6.02, 11.68, 9.42], [4.73, 5.24, 10.79], [7.83, 0.96, 2.48], [11.55, 3.08, 3.81]]}}, "density": {"method": "The volume that VASP's r²SCAN gave after the learned potential's quench.", "known_error": "Against 31 measured amorphous metals it was 3% high on average, and its root-mean-square error in a change was 9%.", "g_per_cm3": 7.73}, "resistivity": {"method": "Calculated by the Kubo–Greenwood formula, in r²SCAN without spin, by our plane-wave PAW DFT code, at 500 eV on a shifted 3×3×3 mesh. The formula's delta function is broadened to a half-width of 0.1 eV at 1/e of its height. The conductivity is averaged over the axes. The structure is VASP's relaxed one, with no thermal motion, so the temperature enters only by the Fermi function. Spin–orbit coupling, localisation beyond the cell, and a real sample's impurities, voids and surfaces are left out.", "known_error": "It narrowly missed our bar on 93 measured amorphous metals with under 40% of Mn, Fe and Co. It was about 10% low on average, and the root-mean-square error of the logarithm was 26% (32% among films), against 53% for one constant. By a split made afterwards, the 71 that are based on transition metals give 21% against 28%, with 83% of clearly different pairs in the right order, where our bar is 85%. All ten that measure over 300 µΩ cm came out at 0.4 to 0.7 of that. Only one of the 93 held nitrogen, and none was a boride or phosphide of an early transition metal.", "cautions": ["Some of these results are doubtful; see the notes after them."], "at_300_k_microohm_cm": 257.0, "at_other_broadenings_microohm_cm": {"0.05 eV": 301.0, "0.2 eV": 227.0, "0.4 eV": 204.0}, "notes_on_the_results": {"cautions": ["In this cell, the program found no broadening at which the conductivity is level at 300 K.", "The ten checked alloys that were calculated at over 200 µΩ cm came out at 0.5 to 1.4 of their measured values, and mostly too low."]}}, "density_of_states": {"method": "Our sums over the same levels, in r²SCAN without spin, by our plane-wave PAW DFT code, each broadened by exp(−x²/s²) with s = 0.15 eV, and counting both spins.", "known_error": "It wasn't checked against measurements. A measured Sommerfeld coefficient is larger than the bare one, by the electrons' coupling to vibrations and spins.", "at_the_fermi_level_per_ev_and_atom": 0.66}, "run_times": ["r²SCAN ground state and Kubo–Greenwood sums in our DFT code (103 atoms): 425 s on 16 vCPUs (AMD EPYC)."]}